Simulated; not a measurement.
{"fragment": "CH2CHCCH", "formula": "C4H4", "face": "Al₃Ta(110)", "about": "Part of a network of reactions for the thermal atomic layer deposition of Al3Ta on itself. The slab was cut from the crystal at rev-vdW-DF2's lattice (a = 3.846, c = 8.550 Å), and is 8.1 Å thick, with its lowest 57% of atoms held and Al outermost. In rev-vdW-DF2 it had the lowest surface energy of 23 endings of 9 low-index faces that aren't polar, each in its smallest cell, at chemical potentials midway between those of the film's equilibria with its two neighbouring solids. In rev-vdW-DF2's tests of this slab with Cl, CO and an adatom, a finer k-mesh than the energies' moved an energy of adsorption by up to 0.01 eV (0.7%), a wider cell (where the site was the same) by 0.01 eV (0.6%), and more held layers by 0.04 eV (2.3%), where the percentages are of those energies' mean size.", "method": "Plane-wave PAW DFT. rev-vdW-DF2 made the structures and vibrations, from starts that learned potentials proposed, and r²SCAN+rVV10, optB88-vdW and RPBE are single points on those structures. optB88-vdW is close kin to rev-vdW-DF2, so their agreement shows little, and RPBE has no dispersion, so it binds large fragments too weakly. A star marks what is adsorbed. Each fragment is alone in its cell on a clean face, where a film that grows is crowded and rough. Energies are electronic, with no zero-point energy unless they say so. The slab is Al66Ta18, with its lowest 48 atoms held, in a cell of 1.40 nm² by 25 Å, with a dipole correction. Its k-mesh is 2×2 shifted for structures and 3×3 for energies, which are extrapolated from a Gaussian smearing of 0.2 eV. Each energy had a search for lower electronic states. rev-vdW-DF2's also tested for a magnet, and the other methods have spin only where it found one. Free molecules and solids were relaxed in rev-vdW-DF2 too, in cells and meshes of their own, and each method has one cutoff for them and the slab. Atoms count as bonded within 1.22 times the sum of their covalent radii plus 0.1 Å, and hollows of different stacking aren't told apart. Wavenumbers are with the slab held still, so by the reduced mass the stretch of a bond to one of its atoms is too low, by up to about half where that atom is much the lighter.", "search": "The learned potential PET-MAD relaxed 112 starts, which were made by docking it at random sites. It then tried 64 changes to the lowest. Another learned potential relaxed 144 more starts. DFT relaxed 5 of the proposed structures.", "known_errors": ["Against 9 binding energies of H, O and small molecules on Ru, Rh and Ir, derived from measurements, the mean absolute error was 0.33 eV (29% of the mean size) in rev-vdW-DF2, 0.49 (43%) in r²SCAN+rVV10, 0.33 (29%) in optB88-vdW and 0.29 (25%) in RPBE. In rev-vdW-DF2, all of them were too strong. RPBE's error is mostly that of NH₃ and two alkanes, which it binds too weakly or not at all. In rev-vdW-DF2, 7 differences between them of over 0.2 eV (0.61 on average) were 25% off, and 100% had the right sign. So rev-vdW-DF2 missed our pass mark (0.2 eV and 25%, with differences under 50% off and 85% right in sign). Trends between faces are barely tested. No measured case had a halogen, a precursor or a large ligand, or was on Mo or a compound.", "A random 75 early fragments were searched again, about three times as hard and from another seed. In rev-vdW-DF2 that found a state over 0.1 eV lower (3% of a mean formation energy) in 6 of them, by at most 0.8 eV. The larger ones among them had had about 50 to 65 starts on PET-MAD, where later ones have 112."], "adsorption_energy_eV": {"reaction": "CH2CHCCH(g) → CH2CHCCH*", "rev-vdW-DF2": -2.15, "r²SCAN+rVV10": -2.21, "optB88-vdW": -2.11, "RPBE": -1.17, "range": "1.04 eV, 54% of their mean size (0.10 eV without RPBE)", "signs": "agree"}, "formation_energy_eV": {"reaction": "4 CH4(g) → CH2CHCCH* + 6 H2(g)", "rev-vdW-DF2": 4.75, "r²SCAN+rVV10": 5.42, "optB88-vdW": 4.68, "RPBE": 5.95, "range": "1.27 eV, 24% of their mean size (0.74 eV without RPBE)", "signs": "agree"}, "desorption": {"about": "Whole, by detailed balance with an ideal gas, assuming that every collision sticks with no barrier, on 15 sites a nm². It may react sooner. The adsorbate's atoms vibrate harmonically on a rigid slab, with imaginary modes and those under 50 cm⁻¹ raised to that, which understates the entropy of what is loosely bound.", "°C": [200, 300, 400], "rev-vdW-DF2_zero_point_change_on_adsorbing_eV": 0.02, "free_energy_of_adsorption_at_10_Pa_eV": {"rev-vdW-DF2": [-0.69, -0.38, -0.08], "r²SCAN+rVV10": [-0.76, -0.45, -0.14], "optB88-vdW": [-0.66, -0.35, -0.04], "RPBE": [0.29, 0.6, 0.91]}, "log10_rate_constant_per_s": {"rev-vdW-DF2": [-3.3, 0.6, 3.4], "r²SCAN+rVV10": [-4.0, 0.1, 2.9], "optB88-vdW": [-2.9, 0.9, 3.7], "RPBE": [7.1, 9.3, 10.8], "range": [11.1, 9.2, 7.9], "range_without_RPBE": [1.1, 0.8, 0.8]}}, "in_rev-vdW-DF2": {"bonded": "C to 2 Al; C to 1 Al and 1 Ta; C to 1 Al (×2)", "bonds_to_the_slab_Å": {"C1–Al(s)": [2.04, 2.05], "C3–Ta(s)": [2.26], "C3–Al(s)": [2.44], "C4–Al(s)": [2.07], "C6–Al(s)": [2.01]}, "own_bonds_Å": {"C1–H2": 1.1, "C1–C3": 1.42, "C3–C4": 1.5, "C4–H5": 1.11, "C4–C6": 1.54, "C6–H7": 1.11, "C6–H8": 1.1}, "bader_charge_e": -2.81, "bader_charges_e": {"C1": -1.16, "H2": 0.02, "C3": -0.46, "C4": -0.54, "H5": -0.01, "C6": -0.62, "H7": -0.02, "H8": -0.01}, "work_function_eV": {"clean": 4.01, "with_it": 4.18}, "d_band_centre_of_the_bonded_atoms_when_clean_eV": 0.47, "largest_move_of_a_slab_atom_Å": 0.23, "wavenumbers_cm-1": "147 191 266 341 382 441 479 544 583 644 805 868 917 960 1033 1083 1095 1186 1233 1397 2865 2878 2931 2955", "poses_and_their_eV_above_it_on_the_structures_mesh": [["C to 2 Al; C to 1 Al and 1 Ta; C to 1 Al (×2)", 0.0], ["C to 2 Al; C to 2 Al and 1 Ta; C to 1 Al and 1 Ta; C to 1 Al", 0.02], ["C to 2 Al and 1 Ta; C to 1 Al and 1 Ta; C to 1 Al (×2)", 0.19], ["C to 2 Al (×2); C to 1 Ta", 0.27], ["C to 2 Al and 1 Ta; C to 1 Ta; C to 1 Al", 0.32]], "structure_Å": "C1 0.00 0.00 1.46; H2 -0.08 0.18 2.55; C3 -0.18 -1.31 0.93; C4 -0.55 -2.50 1.75; H5 -1.07 -2.23 2.68; C6 0.69 -3.39 1.99; H7 1.43 -2.88 2.65; H8 0.42 -4.34 2.48; Al(s) -1.36 0.64 0.08; Al(s) 1.42 0.65 0.14; Ta(s) 0.03 -1.53 -1.31; Al(s) -1.42 -3.56 0.19; Al(s) 1.48 -3.69 0.17"}, "run_times": ["a search for a fragment's poses with the learned potential PET-MAD (92 atoms): 505 s on 16 vCPUs (Intel Xeon).", "relaxations with a learned potential, and not DFT (92 atoms): 19 s on one shared H100.", "rev-vdW-DF2 relaxation of a slab, 6 runs (84 to 92 atoms): 35 to 335 s each on 16 vCPUs (AMD EPYC, Intel Xeon).", "rev-vdW-DF2 single point on a slab, with a search for lower electronic states, 4 runs (84 to 92 atoms): 18 to 322 s each on 16 vCPUs (AMD EPYC, Intel Xeon).", "r²SCAN+rVV10 single point on a slab, with a search for lower electronic states, 2 runs (84 to 92 atoms): 126 to 144 s each on 16 vCPUs (AMD EPYC).", "optB88-vdW single point on a slab, with a search for lower electronic states, 2 runs (84 to 92 atoms): 29 to 121 s each on 16 vCPUs (AMD EPYC, Intel Xeon).", "RPBE single point on a slab, with a search for lower electronic states, 2 runs (84 to 92 atoms): 28 to 92 s each on 16 vCPUs (AMD EPYC, Intel Xeon).", "rev-vdW-DF2 force constants of an adsorbate by finite differences in the DFT code, 2 runs (92 atoms): 701 to 726 s each on 16 vCPUs (Intel Xeon)."]}